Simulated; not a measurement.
{"material": "amorphous SiO₂/largely crystalline HfO₂ with an oxide layer of 50% Dy and 50% V", "family": "dipole layers between amorphous silica and largely crystalline hafnia", "design": {"dopant": "Dy", "codopant": "V", "share": 50}, "added_cations_1e14_per_cm2": {"Dy": 3.63, "V": 3.63}, "method": "Learned potentials made this structure. NEP89 quenched the two films, and PET-MAD relaxed them, and then, with every mass set to 25 u, melted the middle of the stack at 5000 K, held it at 3200 K for 4.5 ps, cooled it to 1400 K in 9 ps and then to 100 K, and relaxed it. r²SCAN in our DFT code at 500 eV (PAW, Γ point, dipole correction) then relaxed it for up to 12 steps, towards 0.12 eV/Å. Atoms tagged 0 stayed where the potentials put them, and those tagged 2 moved as one body. The undoped stacks' and crystalline oxides' values were calculated beforehand in our DFT code, with the same PAW files. A threshold shift is the vacuum step of a blank, which is the same stack with a layer of HfO₂, less this stack's. The learned potential is poor for open 4f shells, so it melted Y in place of Dy, and only the DFT relaxation tells the two apart. There Dy is trivalent, with its 4f electrons held in the core, so their levels are left out of the gap.", "check_against_measurements": "This method missed its check: for six elements, differences between mean shifts were 0.32 V off, where 0.25 was allowed and predicting no change gives 0.44. That supports a large change's direction, and not its size. The other quantities are unchecked. Measured with Dy alone, in other stacks: about −0.25 V from a 1 nm cap, of which an unknown share reached the interface (Van Elshocht et al., Journal of Vacuum Science and Technology B 27, 209, 2009). No measured shift was compared for V.", "limits": "There is no silicon channel, gate metal or fixed charge, and the layer was put at the interface by hand. The potentials have no explicit long-range electrostatics. PET-MAD's energies favour large dipoles more than r²SCAN's do, so it probably exaggerates differences between layers. The slab's free faces can set its gap. The melt's height is fixed by an assumed volume for each oxide, which the added thickness mostly repeats.", "note": "This is one small glass. Its step scatters from glass to glass by 0.6 to 1.2 V, depending on the layer, so only the mean of many is a prediction. A state's shares are as our DFT code divides it among the atoms, and another division would give other shares.", "caution": "Some of these results are doubtful; see the notes after them.", "zero_of_the_shifts": "The blank only adds HfO₂ to HfO₂, which should shift nothing, yet its vacuum step lies 0.26 ± 0.05 V from that of the stack with no layer, for an unknown cause. So the zero of these shifts is unsure by about that much, and those from the blank were mostly more negative than the measured ones.", "threshold_shift_of_all_cells_V": {"mean": -0.297, "standard_error": 0.083, "cells": 126, "mean_from_the_stack_with_no_layer": -0.037}, "r2SCAN": {"vacuum_step_hafnia_less_silica_eV": -0.777, "slab_gap_eV": 1.046, "highest_filled_state_shares": {"O": 0.96, "Si": 0.0, "Hf": 0.04, "V": 0.0, "Dy": 0.0}, "lowest_empty_state_shares": {"O": 0.28, "Si": 0.01, "Hf": 0.01, "V": 0.7, "Dy": 0.0}, "threshold_shift_V": -0.743, "largest_force_left_eV_per_angstrom": 0.11, "dopants": {"Dy": {"effective_coordination_number": 5.3, "oxygen_bond_angstrom": 2.275, "share_of_its_oxygens_on_Si": 0.3, "share_of_its_oxygens_on_Hf": 0.65}, "V": {"effective_coordination_number": 3.88, "oxygen_bond_angstrom": 1.713, "share_of_its_oxygens_on_Si": 0.07, "share_of_its_oxygens_on_Hf": 0.67}}, "Si_O_Si_bridges": 43, "oxygens_on_one_Si": 10, "O_O_bonds": 0}, "structure_from_the_learned_potentials": {"cell_angstrom": [10.5, 10.5, 30.0], "elements": "O Si O Si O O O Si O O Si Si O O Si Si O Si O Si O O O O O O Si O O Si Si O Si O O O O O O O O O Si O Si Si Si Si O O O O O O O O Si Si O O O O Si Si O O Si O O O O Si O O Hf O Hf O O O O O O O Hf Hf O Hf O O O O O O O O O O O Hf O Hf O O O Hf Hf O Hf O Hf O O O O Hf O O O O O Hf Hf Hf O Hf O Hf O O O O O Hf Hf O Hf Hf Hf O Hf O Hf O O V O O O Dy O O O V O O O O Dy Dy Dy O O O O O V V", "tags": "100110101110011100010110001110011100100000011001011110001000101100111110121121111111111222122111222222212111222122212121222111112221211222211122111111111111111111111111", "positions_angstrom": [[5.513, 1.128, 12.09], [8.084, 5.656, 6.725], [2.458, 1.23, 7.921], [0.67, 1.563, 12.038], [4.269, 6.114, 10.04], [4.621, 7.228, 5.63], [2.44, 3.188, 9.964], [8.967, 0.831, 7.309], [3.9, 7.098, 12.35], [5.712, 8.12, 10.518], [2.856, 3.484, 11.497], [7.81, 8.662, 6.926], [7.625, 8.585, 8.559], [8.409, 6.729, 10.685], [2.38, 6.558, 12.134], [6.595, 9.193, 9.707], [8.011, 5.58, 8.353], [2.859, 3.557, 5.892], [8.404, 7.239, 6.398], [7.884, 6.369, 12.178], [5.014, 1.647, 7.368], [8.25, 7.559, 13.18], [9.838, 2.577, 12.165], [6.356, 9.006, 6.294], [0.539, 3.223, 8.089], [4.599, 8.04, 8.093], [5.773, 2.514, 11.31], [9.259, 4.278, 10.224], [6.271, 6.089, 12.058], [5.016, 5.669, 6.044], [3.93, 6.607, 8.519], [7.224, 10.032, 10.949], [1.219, 7.405, 9.312], [2.354, 4.928, 12.074], [9.648, 1.973, 6.36], [4.716, 5.544, 7.622], [0.875, 0.876, 10.587], [10.43, 6.488, 9.077], [6.643, 5.344, 5.96], [5.637, 10.237, 8.883], [2.336, 6.854, 8.277], [2.965, 3.714, 7.503], [6.07, 1.26, 8.514], [7.218, 3.177, 11.661], [5.08, 6.856, 11.252], [10.417, 3.417, 6.571], [4.815, 8.59, 6.564], [6.647, 10.493, 12.433], [9.85, 0.458, 8.604], [7.838, 0.822, 13.139], [6.11, 9.361, 13.432], [9.816, 9.365, 11.003], [1.701, 7.21, 10.839], [3.967, 4.629, 5.297], [7.546, 1.38, 7.867], [0.984, 8.976, 9.169], [3.063, 1.511, 17.509], [3.644, 0.997, 6.779], [3.87, 9.921, 6.349], [9.304, 4.615, 6.34], [4.47, 3.431, 11.678], [1.226, 3.705, 5.588], [9.061, 5.764, 9.558], [8.751, 3.702, 11.663], [8.76, 9.914, 6.521], [3.258, 1.998, 5.532], [0.06, 10.151, 9.826], [1.493, 1.723, 17.601], [5.841, 2.293, 9.717], [8.723, 5.035, 12.61], [5.896, 0.488, 16.885], [2.073, 2.758, 8.456], [9.87, 10.001, 19.708], [3.235, 9.116, 22.881], [9.253, 1.275, 14.378], [10.022, 4.964, 19.618], [1.483, 8.001, 23.167], [1.447, 7.435, 20.227], [3.583, 2.413, 16.201], [2.77, 5.596, 18.906], [4.651, 10.422, 19.947], [5.912, 3.538, 15.393], [3.364, 10.43, 17.573], [8.556, 1.324, 16.448], [3.338, 1.257, 20.627], [3.326, 6.788, 20.52], [4.955, 7.843, 21.115], [10.233, 0.088, 24.27], [8.482, 4.186, 24.696], [4.981, 4.185, 24.703], [6.526, 7.9, 18.974], [8.485, 1.38, 24.645], [1.485, 9.44, 24.693], [8.302, 7.717, 20.881], [3.702, 8.023, 18.795], [0.72, 4.681, 17.028], [10.232, 9.116, 22.88], [8.482, 9.438, 24.696], [4.982, 6.629, 24.646], [3.234, 5.336, 24.272], [10.23, 1.339, 22.685], [3.235, 0.085, 24.272], [1.48, 6.63, 24.638], [7.325, 10.377, 18.83], [1.479, 1.381, 24.642], [8.58, 3.68, 19.431], [0.784, 6.047, 18.656], [3.492, 5.227, 15.422], [6.733, 0.086, 24.272], [3.235, 3.866, 22.881], [8.481, 2.75, 23.17], [6.796, 2.55, 18.523], [6.729, 3.867, 22.882], [3.235, 1.339, 22.69], [4.983, 9.437, 24.699], [10.466, 2.82, 16.964], [6.728, 6.59, 22.69], [0.214, 2.495, 15.083], [6.73, 9.118, 22.88], [8.743, 2.575, 21.038], [10.232, 6.588, 22.685], [8.482, 8.001, 23.169], [6.731, 5.335, 24.274], [10.447, 1.288, 20.55], [7.003, 4.892, 19.677], [5.24, 3.711, 19.475], [0.407, 9.73, 16.748], [3.809, 6.649, 17.28], [1.486, 4.188, 24.695], [3.234, 6.589, 22.688], [4.986, 1.38, 24.648], [1.964, 7.097, 16.825], [8.484, 6.627, 24.64], [5.204, 9.451, 18.366], [6.544, 6.682, 20.598], [10.234, 3.864, 22.88], [4.983, 7.999, 23.171], [1.484, 2.75, 23.168], [10.234, 5.336, 24.269], [1.752, 0.1, 20.252], [8.56, 8.651, 19.124], [4.782, 5.377, 20.479], [4.982, 2.749, 23.172], [6.731, 1.341, 22.688], [9.747, 2.139, 18.78], [4.407, 3.914, 16.055], [1.416, 7.063, 13.334], [1.535, 2.478, 21.021], [7.364, 5.84, 15.246], [10.171, 8.667, 12.93], [4.878, 2.653, 21.05], [3.751, 2.319, 18.777], [8.34, 3.315, 14.493], [7.603, 4.242, 15.637], [0.296, 0.449, 13.17], [2.02, 2.401, 12.384], [10.131, 7.325, 15.323], [4.841, 4.69, 17.532], [1.47, 9.23, 18.653], [6.818, 8.117, 14.993], [1.215, 5.848, 15.202], [8.547, 4.032, 17.104], [8.114, 8.666, 16.902], [10.117, 7.67, 18.213], [9.158, 9.665, 14.742], [5.109, 7.94, 16.507], [7.252, 1.092, 17.625], [9.704, 8.745, 16.163]]}, "structure_after_r2SCAN": {"cell_angstrom": [10.5, 10.5, 30.0], "elements": "O Si O Si O O O Si O O Si Si O O Si Si O Si O Si O O O O O O Si O O Si Si O Si O O O O O O O O O Si O Si Si Si Si O O O O O O O O Si Si O O O O Si Si O O Si O O O O Si O O Hf O Hf O O O O O O O Hf Hf O Hf O O O O O O O O O O O Hf O Hf O O O Hf Hf O Hf O Hf O O O O Hf O O O O O Hf Hf Hf O Hf O Hf O O O O O Hf Hf O Hf Hf Hf O Hf O Hf O O V O O O Dy O O O V O O O O Dy Dy Dy O O O O O V V", "tags": "100110101110011100010110001110011100100000011001011110001000101100111110121121111111111222122111222222212111222122212121222111112221211222211122111111111111111111111111", "positions_angstrom": [[5.573, 1.133, 12.132], [8.084, 5.656, 6.725], [2.458, 1.23, 7.921], [0.703, 1.565, 12.02], [4.295, 6.125, 10.038], [4.621, 7.228, 5.63], [2.459, 3.196, 9.954], [8.967, 0.831, 7.309], [3.909, 7.118, 12.336], [5.732, 8.138, 10.528], [2.892, 3.479, 11.483], [7.81, 8.662, 6.926], [7.625, 8.585, 8.559], [8.412, 6.73, 10.684], [2.399, 6.552, 12.121], [6.608, 9.207, 9.71], [8.011, 5.58, 8.353], [2.859, 3.557, 5.892], [8.404, 7.239, 6.398], [7.908, 6.378, 12.184], [5.014, 1.647, 7.368], [8.322, 7.557, 13.185], [9.889, 2.597, 12.153], [6.356, 9.006, 6.294], [0.539, 3.223, 8.089], [4.599, 8.04, 8.093], [5.808, 2.504, 11.319], [9.28, 4.286, 10.219], [6.29, 6.118, 12.079], [5.016, 5.669, 6.044], [3.93, 6.607, 8.519], [7.252, 10.053, 10.939], [1.218, 7.406, 9.312], [2.392, 4.925, 12.056], [9.648, 1.973, 6.36], [4.716, 5.544, 7.622], [0.889, 0.887, 10.565], [10.43, 6.488, 9.077], [6.643, 5.344, 5.96], [5.637, 10.237, 8.883], [2.336, 6.854, 8.277], [2.965, 3.714, 7.503], [6.07, 1.26, 8.514], [7.254, 3.168, 11.651], [5.102, 6.872, 11.254], [10.417, 3.417, 6.571], [4.815, 8.59, 6.564], [6.723, 10.503, 12.446], [9.85, 0.458, 8.604], [7.933, 0.822, 13.135], [6.224, 9.362, 13.452], [9.836, 9.374, 11.016], [1.703, 7.208, 10.837], [3.967, 4.629, 5.297], [7.546, 1.38, 7.867], [0.984, 8.976, 9.169], [3.208, 1.499, 17.541], [3.644, 0.997, 6.779], [3.87, 9.921, 6.349], [9.304, 4.615, 6.34], [4.501, 3.423, 11.67], [1.226, 3.705, 5.588], [9.063, 5.767, 9.558], [8.78, 3.704, 11.657], [8.76, 9.914, 6.521], [3.258, 1.998, 5.532], [0.064, 10.154, 9.827], [1.645, 1.763, 17.596], [5.85, 2.277, 9.727], [8.731, 5.033, 12.606], [6.033, 0.448, 16.935], [2.073, 2.758, 8.456], [10.024, 9.973, 19.736], [3.373, 9.088, 22.917], [9.336, 1.271, 14.401], [10.151, 4.951, 19.629], [1.621, 7.973, 23.202], [1.582, 7.421, 20.225], [3.769, 2.386, 16.237], [2.888, 5.581, 18.91], [4.777, 10.399, 19.974], [6.037, 3.572, 15.37], [3.491, 10.414, 17.601], [8.662, 1.307, 16.472], [3.478, 1.243, 20.668], [3.459, 6.768, 20.556], [5.088, 7.815, 21.146], [10.372, 0.06, 24.305], [8.62, 4.158, 24.731], [5.119, 4.157, 24.739], [6.671, 7.874, 19.013], [8.623, 1.352, 24.68], [1.624, 9.412, 24.729], [8.443, 7.695, 20.913], [3.839, 8.011, 18.829], [0.815, 4.69, 17.024], [10.371, 9.088, 22.916], [8.62, 9.41, 24.731], [5.121, 6.601, 24.682], [3.373, 5.308, 24.307], [10.368, 1.311, 22.721], [3.373, 0.057, 24.308], [1.618, 6.602, 24.674], [7.477, 10.368, 18.89], [1.617, 1.353, 24.678], [8.72, 3.653, 19.473], [0.906, 6.035, 18.667], [3.607, 5.207, 15.455], [6.872, 0.058, 24.308], [3.374, 3.838, 22.916], [8.62, 2.722, 23.205], [6.925, 2.533, 18.541], [6.867, 3.839, 22.918], [3.373, 1.311, 22.725], [5.122, 9.409, 24.735], [10.593, 2.812, 16.98], [6.866, 6.562, 22.726], [0.319, 2.443, 15.107], [6.869, 9.09, 22.915], [8.894, 2.562, 21.071], [10.371, 6.56, 22.721], [8.62, 7.973, 23.205], [6.87, 5.307, 24.309], [10.588, 1.268, 20.586], [7.14, 4.854, 19.748], [5.374, 3.694, 19.513], [0.535, 9.749, 16.786], [3.948, 6.639, 17.317], [1.624, 4.16, 24.731], [3.372, 6.561, 22.724], [5.125, 1.352, 24.684], [2.112, 7.106, 16.843], [8.623, 6.599, 24.675], [5.346, 9.427, 18.411], [6.685, 6.661, 20.639], [10.372, 3.836, 22.916], [5.121, 7.971, 23.206], [1.623, 2.722, 23.204], [10.372, 5.308, 24.304], [1.894, 0.102, 20.251], [8.706, 8.634, 19.168], [4.907, 5.372, 20.471], [5.12, 2.721, 23.208], [6.87, 1.313, 22.724], [9.875, 2.116, 18.799], [4.547, 3.908, 16.077], [1.45, 7.049, 13.332], [1.672, 2.457, 21.046], [7.516, 5.873, 15.278], [10.235, 8.668, 12.946], [5.013, 2.644, 21.083], [3.887, 2.299, 18.815], [8.462, 3.321, 14.515], [7.734, 4.266, 15.654], [0.344, 0.449, 13.152], [2.063, 2.386, 12.36], [10.267, 7.349, 15.355], [4.98, 4.669, 17.556], [1.623, 9.203, 18.678], [6.96, 8.147, 15.041], [1.354, 5.876, 15.236], [8.649, 4.028, 17.12], [8.242, 8.684, 16.94], [10.248, 7.666, 18.206], [9.248, 9.657, 14.775], [5.253, 7.922, 16.544], [7.389, 1.067, 17.674], [9.84, 8.756, 16.209]]}, "notes_on_the_results": {"known_limit": "Where our DFT code holds a lanthanide's 4f shell in the core, it uses pslibrary's PAW files with an added f projector. That projector was set by agreement with VASP, so a repeat in VASP isn't wholly independent. "}, "run_times": ["melt and quench of 2 cells with the learned potential PET-MAD, 64 runs (168 atoms): 2,543 to 5,725 s each on 4 vCPUs (AMD EPYC, Intel Xeon).", "r²SCAN relaxation in our DFT code, 128 runs (168 atoms): 115 to 1,198 s each on 16 vCPUs (AMD EPYC, Intel Xeon).", "HSE06 single point in our DFT code, 4 runs (168 atoms): 693 to 1,513 s each on 16 vCPUs (AMD EPYC, Intel Xeon)."]}